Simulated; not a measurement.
{"formula": "Cu2NiGe", "space_group": "I4/mmm", "property": "relaxed structure and formation energy", "method": {"name": "r²SCAN", "program": "dft", "known_error": "On alloys and other crystals with few anions or none in our tests, it missed measured formation enthalpies by 0.05 eV per atom and volumes by 1.5% on average. Its competing phases and elements may have used any of our builds. Put on one zero, their energies agreed within 0.13 meV per atom in nine of ten, but about one magnetic run in fifty ended in another state."}, "notes": ["A learned potential took the relaxation's first steps, and DFT finished it. No distortion of lower symmetry was looked for, except any that an order of spins or orbitals brings, so the crystal may be unstable against one.", "The hull is built from a list of measured and predicted phases of these elements, in the same method. Most of those were relaxed by a learned potential and then loosely by DFT, which in a few left the potential's cell as it was.", "In our tests the cohesive energies of 22 transition metals missed by 0.4 eV per atom on average, and a compound carries its elements' errors in proportion.", "The states at the Fermi level are averaged over about 0.1 eV.", "The formation energy is relative to fcc Cu, ferromagnetic fcc Ni and diamond Ge.", "Our list of phases has no other structure of this formula, so none was compared."], "structure": {"cell": {"a": 3.508, "c": 7.697}, "sites": [["Cu", "4d", 0, 0.5, 0.25], ["Ni", "2a", 0, 0, 0], ["Ge", "2b", 0, 0, 0.5]], "relaxed_in": "r²SCAN", "before_relaxation": {"source": "a calculated one from the Alexandria database", "space_group": "I4/mmm", "cell": {"a": 3.56, "c": 7.756}, "sites": [["Cu", "4d", 0, 0.5, 0.25], ["Ni", "2a", 0, 0, 0], ["Ge", "2b", 0, 0, 0.5]]}}, "values": {"formation_energy_eV_per_atom": -0.048, "energy_above_hull_meV_per_atom": 84, "cohesive_energy_eV_per_atom": 4.13, "band_gap_eV": 0.0, "states_at_fermi_level_per_eV_per_atom": 0.34, "unenhanced_sommerfeld_coefficient_mJ_per_K2_per_mol_of_atoms": 0.81, "density_g_per_cm3": 9.06, "volume_Å3_per_atom": 11.84, "magnetic_order": "none", "dimensions_of_bonding": 3, "is_polar": false, "nearest_neighbours_Å": {"Cu–Cu": 2.48, "Ni–Ge": 2.48}, "neighbours": {"Cu": "4 Cu at 2.48 Å, 4 Ni at 2.60 Å and 4 Ge at 2.60 Å [cuboctahedron]", "Ni": "4 Ge at 2.48 Å and 8 Cu at 2.60 Å [cuboctahedron]", "Ge": "4 Ni at 2.48 Å and 8 Cu at 2.60 Å [cuboctahedron]"}, "shortest_distances_of_other_pairs_Å": {"Ni–Ni": 3.51, "Ge–Ge": 3.51}, "lowest_mixture_of_other_formulas": [{"formula": "NiGe", "space_group": "Pnma", "share_of_atoms": 0.5, "formation_energy_eV_per_atom": -0.263, "structure_is_from": "the Materials Project"}, {"formula": "Cu", "share_of_atoms": 0.5}], "energy_above_that_mixture_meV_per_atom": 84}, "notes_on_the_results": {"notes": ["No lower state came from starting with parallel or opposed spins."]}, "run_times": {"relaxation_and_ground_state": ["The learned potential PET-OMat, first guess at the structure, which DFT may not use (4 atoms): 7 s on 4 vCPUs (Intel Xeon).", "r²SCAN single point, 9 runs: from 6 s (4 atoms, 800 k-points, light settings) to 28 s (8 atoms, 432 k-points, spin-polarised, light settings) on 4 vCPUs (Intel Xeon), summing to 1.7 min.", "r²SCAN single point (8 atoms, 500 k-points, spin-polarised, light settings): 18 s on 16 vCPUs (Intel Xeon).", "r²SCAN relaxation (4 atoms, 864 k-points, 6 steps): 14 s on 4 vCPUs (Intel Xeon).", "r²SCAN relaxation (4 atoms, 4,500 k-points, 6 steps): 22 s on 16 vCPUs (Intel Xeon).", "r²SCAN single point with band energies (4 atoms, 972 k-points, bands at 391 k-points): 16 s on 4 vCPUs (Intel Xeon).", "Together these used 20 vCPU-minutes."]}}